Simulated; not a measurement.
{"formula": "Sr6Si2NH", "space_group": "P2_1/c", "property": "relaxed structure and formation energy", "method": {"name": "r²SCAN+rVV10", "program": "dft"}, "notes": ["A learned potential took the relaxation's first steps, and DFT finished it. No distortion of lower symmetry was looked for, except any that an order of spins or orbitals brings, so the crystal may be unstable against one.", "The hull is built from a list of measured and predicted phases of these elements, in the same method. Most of those were relaxed by a learned potential and then loosely by DFT, which in a few left the potential's cell as it was.", "A label such as Sr1 counts that element's sites, in the structure's order.", "Our list of phases has no other structure of this formula, so none was compared."], "caution": "Some of these results are doubtful; see the notes after them.", "values": {"formation_energy_eV_per_atom": -0.632, "energy_above_hull_meV_per_atom": 0, "cohesive_energy_eV_per_atom": 3.48, "band_gap_eV": 1.02, "gap_is_direct": true, "least_direct_gap_eV": 1.02, "density_g_per_cm3": 3.66, "volume_Å3_per_atom": 27.07, "magnetic_order": "none", "dimensions_of_bonding": 3, "is_polar": false, "nearest_neighbours_Å": {"Sr–N": 2.52, "Sr–H": 2.72, "Sr–Si": 3.17}, "neighbours": {"Sr1": "1 N at 2.52 Å, 1 H at 2.72 Å and 2 Si at 3.17 and 3.29 Å [SrNHSi₂, with angles of 89 to 156°]", "Sr2": "1 N at 2.54 Å, 1 H at 2.73 Å and 3 Si (1 at 3.18, 1 at 3.49 and 1 at 3.56 Å)", "Sr3": "1 N at 2.53 Å, 1 H at 2.74 Å, 3 Si (1 at 3.17, 1 at 3.46 and 1 at 3.58 Å) and 4 Sr (1 at 3.55, 1 at 3.58 and 2 at 3.60 Å)", "Si": "8 Sr at 3.17 to 3.58 Å [2 more Sr at 4.09 to 4.16 Å]", "N": "6 Sr (2 at 2.52, 2 at 2.53 and 2 at 2.54 Å) [NSr₆ octahedron]", "H": "6 Sr (2 at 2.72, 2 at 2.73 and 2 at 2.74 Å) [HSr₆ octahedron]"}, "lowest_mixture_of_other_formulas": [{"formula": "Sr2Si", "space_group": "Pnma", "share_of_atoms": 0.5, "formation_energy_eV_per_atom": -0.48, "structure_is_from": "the Materials Project"}, {"formula": "Sr3SiN3H", "space_group": "Cmce", "share_of_atoms": 0.267, "formation_energy_eV_per_atom": -1.192, "structure_is_by_analogy": true}, {"formula": "Sr", "share_of_atoms": 0.133}, {"formula": "SrH2", "space_group": "Pnma", "share_of_atoms": 0.1, "formation_energy_eV_per_atom": -0.687, "structure_is_from": "the Materials Project"}], "energy_above_that_mixture_meV_per_atom": -6}, "structure": {"cell": {"a": 7.201, "b": 7.341, "c": 12.509, "beta": 125.03}, "sites": [["Sr", "4e", 0.1656, 0.016, 0.2406], ["Sr", "4e", 0.2366, 0.7183, 0.0391], ["Sr", "4e", 0.3213, 0.199, 0.0397], ["Si", "4e", 0.2607, 0.0437, 0.7496], ["N", "2a", 0, 0, 0], ["H", "2d", 0.5, 0, 0.5]], "relaxed_in": "r²SCAN+rVV10", "before_relaxation": {"source": "a guess, made by putting other elements into another crystal's structure, and relaxing or resizing it with learned potentials", "space_group": "P2_1/c", "cell": {"a": 7.226, "b": 7.472, "c": 12.564, "beta": 125.05}, "sites": [["Sr", "4e", 0.1652, 0.0205, 0.2402], ["Sr", "4e", 0.2318, 0.7162, 0.0398], ["Sr", "4e", 0.324, 0.193, 0.0398], ["Si", "4e", 0.26, 0.05, 0.7492], ["N", "2a", 0, 0, 0], ["H", "2d", 0.5, 0, 0.5]]}}, "notes_on_the_results": {"notes": ["The formation energy is relative to fcc Sr (ferromagnetic in r²SCAN+rVV10, unlike the real metal; the moments lower that metal by about 8 meV per Sr atom), diamond Si, N₂ molecules and H₂ molecules.", "The relaxed crystal is itself among the listed phases, one built by analogy with a form of Sr₆Ge₂NH.", "No moments survive from a start with parallel spins.", "The band gap is direct, at Γ.", "At its size, the gap in r²SCAN+rVV10 is typically 20 to 40% too narrow, by our tests, and can be under half the real one."], "on_the_method": {"known_error": "On compounds with a large volume per atom in our tests, it missed measured formation enthalpies by 0.06 eV per atom and volumes by 1.7% on average. Its competing phases and elements may have used any of our builds. Put on one zero, their energies agreed within 0.13 meV per atom in nine of ten, but about one magnetic run in fifty ended in another state."}}, "run_times": {"relaxation_and_ground_state": ["The learned potential PET-MAD, first guess at the structure, which DFT may not use (20 atoms): 15 s on 4 vCPUs (AMD EPYC).", "r²SCAN+rVV10 single point (20 atoms, 24 k-points, spin-polarised): 13 s on 16 vCPUs (Intel Xeon).", "r²SCAN+rVV10 relaxation, 2 runs (20 atoms): 15 s (24 k-points, 5 steps) and 20 s (72 k-points, 2 steps) on 16 vCPUs (Intel Xeon).", "r²SCAN+rVV10 single point with band energies, 2 runs (20 atoms, 24 k-points): 9 s (bands at 5 k-points) and 25 s (bands at 53 k-points) on 16 vCPUs (Intel Xeon).", "Together these used 23 vCPU-minutes."]}}